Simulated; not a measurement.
{"what": "The passage of one In atom through monolayer h-BN with no defect, at 4% biaxial tension.", "series": ["Metals through monolayer h-BN with no defect, at 4% biaxial tension (the metal changes)", "In through monolayer h-BN with no defect, under biaxial tension (the strain changes)"], "method": "Plane-wave PAW DFT in our DFT code, with a smooth cutoff about 510 eV, Gaussian smearing of 0.01 eV, a dipole correction and a search for lower electronic states at each minimum and top. Structures, and every value that names no other method, are from r²SCAN+rVV10 on Γ alone, at its own lattice constant. The values of HSE06+rVV10, rev-vdW-DF2, RPBE are single points at those structures, and not their own minima or saddles. HSE06's rVV10 has our DFT code's own fitted damping. RPBE has no dispersion. The periodic cell is neutral, with one guest, and the sheet free-standing, with no substrate, metal film or field. Energies are static, with no zero-point or thermal terms, and with collinear spin and no spin–orbit coupling.", "search": "The learned potential PET-MAD-S 1.6 proposed the structures: it dropped the atom on up to ten spots of each face (or of one, where they're alike) and put it at 16 random places in the sheet, all within 2.3 Å of the cell's middle, and relaxed 5 ways through, of which 2 had their minima relaxed in DFT. The minima and tops given here were then relaxed in r²SCAN+rVV10, with every atom free and the cell fixed, the tops by a climbing elastic band. The atom was also dropped on any of the usual sites that those lacked in r²SCAN+rVV10 itself. The path is the lowest over all those hops, which may be joined through copies by symmetry. Hops that looked far lower than the highest weren't climbed. No path was tried on which the atom stays behind in place of one of the sheet's, so a lower route may exist.", "lab_check": "The barriers are unchecked, as we found no measured one for a metal's passage through a known opening. Against related measurements, mostly on supported sheets or bulk crystals, r²SCAN+rVV10 missed two of our marks. Taking a top under the free atom's energy plus 0.3 eV as passable, it gave 4 of 5 reported outcomes (3 of them inferred with DFT's help), but not the only one that was blocked, Au at bilayer silica. For K on graphene it gave a binding 46% (0.46 eV) stronger, and a height just over 7% lower, than those on graphite, against marks of 25% and 7%. It met our marks on 6 bond lengths in graphene's holes (1.2% off on average; 4 are EXAFS fits of N-doped carbon powders) and on adatoms' sites and magnetism (5 of 6 right, but not Co's site).", "known_errors": "The search can miss a lower path or minimum. A second one, with other random starts and twice the effort, moved 5 of 58 random cases' barriers by over 0.1 eV: one down by 0.4 eV (53%), and four up by 8 to 14%. Another learned potential led DFT to a barrier over 0.1 eV lower in 2 of 27 (by 4 to 5%), and to such a deeper minimum in 1 of 28 (by 7% of its binding). Cells about twice as large moved 10 barriers by 0.05 eV on average (1.5% of their mean, but 45% of the smallest), and their binding energies by up to 7%, though the cases that depend most on the k-mesh weren't among them. In 4 cases VASP, on the same structures, differed by up to 0.02 eV in the barrier (at most 8%) and up to 0.13 eV in the binding energy (29% of that one).", "definitions": "A minimum counts if the guest has pulled none of the sheet's atoms from its place, or else only where no other was found. A landing is the lowest such one that an atom dropped from that side relaxed into, which can lie within the sheet, or at which the proposed paths stopped at over 0.5 Å from the middle on that side, if the way from there has the same top. A barrier is the path's top over that landing, so it leaves out the energy to get away again afterwards. The binding energy is the free atom's and the empty sheet's, less that of the deepest minimum that counts, which needn't lie on the path. A height is over the sheet's middle plane, as that lies about the atom. The solid metal is tetragonal In.", "empty_sheet": {"cell": "B36N36", "unstrained_lattice_constant_A": 2.499, "faces_are_alike": true, "widest_straight_channel_radius_to_the_nuclei_A": 1.5, "buckling_A": 0.0, "cell_moment_muB": {"r²SCAN+rVV10": 0.0, "HSE06+rVV10": 0.0, "rev-vdW-DF2": 0.0, "RPBE": 0.0}, "highest_filled_and_lowest_empty_level_from_the_upper_vacuum_eV": {"r²SCAN+rVV10": [-6.19, -1.14], "HSE06+rVV10": [-6.73, -1.08]}}, "free_atom_moment_muB": {"r²SCAN+rVV10": 1.0, "HSE06+rVV10": 1.0, "rev-vdW-DF2": 1.0, "RPBE": 1.0}, "energies": {"barrier_from_above_eV": {"r²SCAN+rVV10": 7.78, "HSE06+rVV10": 7.84, "rev-vdW-DF2": 8.04, "RPBE": 8.18}, "binding_energy_eV": {"r²SCAN+rVV10": 0.35, "HSE06+rVV10": 0.33, "rev-vdW-DF2": 0.33, "RPBE": -0.09}, "top_over_the_free_atom_eV": {"r²SCAN+rVV10": 7.43, "HSE06+rVV10": 7.51, "rev-vdW-DF2": 7.71, "RPBE": 8.27}, "deepest_minimum_over_the_solid_metal_eV": {"r²SCAN+rVV10": 2.29}, "top_over_the_solid_metal_eV": {"r²SCAN+rVV10": 10.07}}, "agreement": {"barrier_from_above": "The 4 functionals span 0.40 eV (5% of r²SCAN+rVV10's value), and agree on the sign.", "binding_energy": "The 4 functionals span 0.44 eV (126% of r²SCAN+rVV10's value), and differ in sign.", "top_over_the_free_atom": "The 4 functionals span 0.84 eV (11% of r²SCAN+rVV10's value), and agree on the sign."}, "rates": {"about": "log₁₀ of the passages a second of an atom at the upper landing, by Arrhenius's law with an assumed, and not calculated, attempt frequency of 10¹³ per second. It leaves out getting away on the far side, and the atom's leaving by easier ways.", "at_100_C": {"r²SCAN+rVV10": -92.1, "HSE06+rVV10": -92.9, "rev-vdW-DF2": -95.6, "RPBE": -97.5, "spread_in_decades": 5.4}, "at_400_C": {"r²SCAN+rVV10": -45.2, "HSE06+rVV10": -45.7, "rev-vdW-DF2": -47.2, "RPBE": -48.2, "spread_in_decades": 3.0}}, "landing_from_above": {"height_A": 2.88, "nearest_neighbours_A": {"N": [2.9], "B": [3.17, 3.17]}, "guest_hirshfeld_moment_muB": 0.76, "guest_bader_charge_e": 0.09, "largest_move_of_a_sheet_atom_A": 0.04, "cell_moment_muB": {"r²SCAN+rVV10": 1.0, "HSE06+rVV10": 1.0, "rev-vdW-DF2": 1.0, "RPBE": 1.0}, "highest_filled_and_lowest_empty_level_from_the_upper_vacuum_eV": {"r²SCAN+rVV10": [-2.99, -2.39], "HSE06+rVV10": [-3.14, -2.21]}}, "top_of_the_path": {"height_A": -0.66, "nearest_neighbours_A": {"N": [2.09, 2.16], "B": [2.13, 2.2]}, "guest_hirshfeld_moment_muB": 0.12, "guest_bader_charge_e": 1.12, "sheet_bonds_opened": ["B–N from 1.50 to 3.47 Å", "B–N from 1.50 to 3.59 Å"], "largest_move_of_a_sheet_atom_A": 2.27, "cell_moment_muB": {"r²SCAN+rVV10": 1.0, "HSE06+rVV10": 1.0, "rev-vdW-DF2": 1.0, "RPBE": 1.0}, "highest_filled_and_lowest_empty_level_from_the_upper_vacuum_eV": {"r²SCAN+rVV10": [-4.65, -3.08], "HSE06+rVV10": [-5.09, -2.91]}, "energy_of_bending_the_sheet_alone_eV": 11.76}, "path": {"about": "From above to below, in r²SCAN+rVV10. Energies count from the landing from above, and the images' include the smearing's entropy.", "steps": [{"minimum_eV": 0.0, "height_A": 2.88, "nearest_neighbours_A": {"N": [2.9], "B": [3.17, 3.17]}}, {"hop": "climbed", "top_eV": 7.78, "images_height_A": [2.88, 2.35, 1.87, 0.75, -0.66, -1.73, -2.22, -2.73, -2.88], "images_eV": [0.0, 0.84, 4.98, 6.71, 7.78, 6.8, 4.57, 0.31, 0.0], "images_cell_moment_muB": [1.0, 1.0, 1.0, 1.0, 1.0, 1.0, 1.0, 1.0, 1.0]}, {"minimum_eV": 0.0, "height_A": -2.88, "nearest_neighbours_A": {"N": [2.9], "B": [3.17, 3.17]}}], "higher_paths_tops_eV": [9.51]}, "structures": {"about": "Cartesian positions in Å, from r²SCAN+rVV10, of the guest and of 24 of the sheet's atoms about its way.", "cell": [[15.596, 0.0, 0.0], [-7.798, 13.507, 0.0], [0.0, 0.0, 14.0]], "empty": ["B 0.00 1.50 0.00", "N 1.30 0.75 0.00", "B -1.30 3.75 0.00", "N 0.00 3.00 0.00", "B 2.60 -3.00 0.00", "B 1.30 -0.75 0.00", "N 2.60 -1.50 0.00", "B 2.60 1.50 0.00", "N 3.90 0.75 0.00", "B 1.30 3.75 0.00", "N 2.60 3.00 0.00", "B 3.90 -0.75 0.00", "N -3.90 0.75 0.00", "B -2.60 -3.00 0.00", "N -1.30 -3.75 0.00", "B -3.90 -0.75 0.00", "N -2.60 -1.50 0.00", "B -2.60 1.50 0.00", "N -1.30 0.75 0.00", "N -2.60 3.00 0.00", "B 0.00 -3.00 0.00", "N 1.30 -3.75 0.00", "B -1.30 -0.75 0.00", "N 0.00 -1.50 0.00"], "landing_from_above": ["In -0.90 0.52 2.90", "B 0.01 1.51 0.02", "N 1.30 0.75 0.00", "B -1.30 3.76 -0.01", "N 0.00 3.01 -0.02", "B 2.60 -3.00 0.00", "B 1.30 -0.75 0.00", "N 2.60 -1.50 0.00", "B 2.60 1.50 0.00", "N 3.90 0.75 0.00", "B 1.30 3.76 -0.01", "N 2.60 3.00 0.00", "B 3.90 -0.75 0.00", "N -3.90 0.75 0.00", "B -2.60 -3.00 -0.01", "N -1.30 -3.75 0.00", "B -3.90 -0.76 0.00", "N -2.60 -1.51 -0.02", "B -2.61 1.51 0.01", "N -1.30 0.75 0.03", "N -2.60 3.00 0.00", "B 0.00 -3.01 0.00", "N 1.30 -3.75 0.00", "B -1.31 -0.76 0.02", "N 0.00 -1.50 0.00"], "top_of_the_path": ["In -0.38 0.60 -1.08", "B -0.69 2.67 -1.74", "N 1.47 0.50 -0.12", "B -1.40 3.92 -0.03", "N -0.14 3.29 -0.55", "B 2.67 -3.11 0.21", "B 1.44 -0.93 0.11", "N 2.71 -1.64 0.19", "B 2.62 1.38 -0.10", "N 3.95 0.68 0.03", "B 1.27 3.79 -0.24", "N 2.54 2.94 -0.17", "B 3.97 -0.82 0.11", "N -3.86 0.80 -0.30", "B -2.58 -3.11 0.09", "N -1.28 -3.87 0.17", "B -3.82 -0.74 -0.15", "N -2.55 -1.62 -0.02", "B -2.80 1.87 -0.69", "N -1.90 1.94 -1.84", "N -2.68 3.16 0.04", "B 0.06 -3.18 0.22", "N 1.36 -3.88 0.22", "B -1.20 -1.11 -0.09", "N 0.10 -1.73 0.19"]}, "run_times": ["relaxation with r²SCAN+rVV10 in our DFT code (2 atoms): 4 s on 8 vCPUs (AMD EPYC).", "starting structures, relaxed by the learned potential PET-MAD-S 1.6 (72 atoms): 56 s on 4 vCPUs (AMD EPYC).", "r²SCAN+rVV10 relaxations in our DFT code, with searches for lower electronic states, 10 runs (72 to 73 atoms): 21 to 411 s each on 16 vCPUs (AMD EPYC, Intel Xeon).", "a search for resting places and paths, by the learned potential PET-MAD-S 1.6 (73 atoms): 519 s on 8 vCPUs (AMD EPYC).", "r²SCAN+rVV10 climbing elastic band in our DFT code, with a search for lower electronic states at its top, 2 runs (73 atoms): 895 to 1,809 s each on 16 vCPUs (AMD EPYC, Intel Xeon).", "single points in our DFT code, with searches for lower electronic states, by r²SCAN+rVV10, rev-vdW-DF2, RPBE, 4 runs (1 to 73 atoms): 57 to 274 s each on 16 vCPUs (AMD EPYC, Intel Xeon).", "HSE06+rVV10 single point in our DFT code, started from r²SCAN+rVV10's, with searches for lower electronic states, 2 runs (73 atoms): 18 to 21 s each on one H100.", "single points in our DFT code, with searches for lower electronic states, by r²SCAN+rVV10 (72 atoms): 115 s on 16 vCPUs (Intel Xeon).", "HSE06+rVV10 single point in our DFT code, started from r²SCAN+rVV10's, with searches for lower electronic states, 2 runs (1 to 72 atoms): 23 to 37 s each on one H200.", "r²SCAN+rVV10 relaxation of the solid metal in our DFT code (1 atoms): 18 s on 8 vCPUs (AMD EPYC)."]}